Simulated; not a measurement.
{"material": "amorphous Nb₀.₉Mg₀.₁O₁.₄₃N₀.₆₁ on GaN", "family": "amorphous insulators on GaN and silicon carbide", "design": {"channel": "GaN", "host": "Nb", "guest": "Mg", "share": 0.1, "nitrogen": 0.3}, "what": "one periodic stack of amorphous Nb₀.₉Mg₀.₁O₁.₄₃N₀.₆₁ and GaN(0001), with two interfaces", "formula": "Ga120Mg4Nb33H18N145O58", "method": "Quenched from the melt with the learned potential PET-MAD, and partly relaxed in r²SCAN with the channel's inner planes held. The barriers use this stack's line-up, HSE06 edges for the channel, and dielectric-dependent PBE0 edges for the vibrating glass. The channel is two mirrored halves, whose backs are capped with hydrogen and face each other across a gap.", "check_against_measurements": {"summary": "Barriers for holes were compared with 18 photoemission values from three groups, mostly of simple oxides on GaN. A change of insulator within one group's values was 0.63 eV off, against 1.03 eV for predicting no change, but among the metal oxides alone it was hardly better than predicting no change. Barriers for electrons failed the same check (1.6 eV off, no better than no change), and oxynitrides, the interface's own dipole and the other properties are unchecked.", "properties": {"barrier for holes": {"bar": "missed, with an error in a change of 0.63 eV, where 0.5 was allowed and predicting no change gives 1.03", "least_change_taken_as_resolved": "0.65 eV"}}, "failed": {"barrier for electrons": "an error in a change of 1.63 eV, against a bar of 0.50 and 1.60 for predicting no change"}}, "known_limit": "Against 12 measured cases on GaN and SiC, ten of this method's conduction edges were within about 0.8 eV, as often high as low. MgO's was about 3 eV too low, and that of an oxide of Al and Ti 1.5 eV too high. So a change in the barrier for electrons between insulators was no better than predicting none.", "caveats": ["By our own rule, a cell is partly crystallised if its cations' strongest Bragg peak is over half a perfect crystal's. Glassy ones have 0.15 to 0.4 of it, and some lie between.", "The hybrid's gaps of these glasses can miss those of real films by about 2 eV either way. Silica's is 9.9 eV against a measured 8.9 (Afanas'ev and Stesmans, 2000), and MgO's barriers on GaN are 2.3 eV for holes and 0.1 for electrons, against a measured 1.2 and 2.8 (Supardan and colleagues, 2019)."], "quench_ps": 14.1, "partly_crystallised": false, "strongest_bragg_peak_of_the_cations": 0.239, "barriers_ev": {"electrons": 0.043, "holes": 0.087}, "r2scan_gap_at_one_k_point_ev": 2.342, "largest_force_left_ev_angstrom": 0.059, "structure_from_learned_potential": {"lattice_angstrom": [[9.567, 5.524, 0.0], [-9.567, 5.524, 0.0], [0.0, 0.0, 46.743]], "sites_fractional": [["Ga", 0.0016, 0.5043, 0.6009], ["Ga", 0.1705, 0.8383, 0.5996], ["Ga", 0.9998, 0.0017, 0.5978], ["Ga", 0.169, 0.3358, 0.599], ["Ga", 0.3321, 0.6664, 0.5998], ["Ga", 0.3326, 0.1687, 0.6001], ["Ga", 0.5, 0.5023, 0.601], ["Ga", 0.6677, 0.8322, 0.6014], ["Ga", 0.5008, 0.0045, 0.5995], ["Ga", 0.6692, 0.3353, 0.601], ["Ga", 0.8324, 0.6686, 0.5999], ["Ga", 0.8357, 0.1687, 0.5996], ["N", 0.1672, 0.6692, 0.5863], ["N", 0.3344, 0.0038, 0.5856], ["N", 0.1679, 0.169, 0.5854], ["N", 0.3349, 0.5016, 0.5856], ["N", 0.5012, 0.8357, 0.588], ["N", 0.5016, 0.3349, 0.5878], ["N", 0.6669, 0.6669, 0.5863], ["N", 0.8308, 0.0004, 0.5866], ["N", 0.6686, 0.1685, 0.5865], ["N", 0.8339, 0.5026, 0.5866], ["N", 0.0001, 0.8342, 0.5863], ["N", 0.0023, 0.3376, 0.5867], ["Ga", 0.1665, 0.6666, 0.5447], ["Ga", 0.3333, 0.0005, 0.5443], ["Ga", 0.1674, 0.1673, 0.5441], ["Ga", 0.3339, 0.5002, 0.5444], ["Ga", 0.5004, 0.8335, 0.5452], ["Ga", 0.5004, 0.3338, 0.5453], ["Ga", 0.6667, 0.6665, 0.5448], ["Ga", 0.8323, 0.9998, 0.5446], ["Ga", 0.6669, 0.1672, 0.5447], ["Ga", 0.8335, 0.5003, 0.5449], ["Ga", 0.9999, 0.8329, 0.5445], ["Ga", 0.0006, 0.3343, 0.5447], ["N", 0.0, 0.5, 0.531], ["N", 0.1667, 0.8333, 0.531], ["N", 0.0, 0.0, 0.531], ["N", 0.1667, 0.3333, 0.531], ["N", 0.3333, 0.6667, 0.531], ["N", 0.3333, 0.1667, 0.531], ["N", 0.5, 0.5, 0.531], ["N", 0.6667, 0.8333, 0.531], ["N", 0.5, 0.0, 0.531], ["N", 0.6667, 0.3333, 0.531], ["N", 0.8333, 0.6667, 0.531], ["N", 0.8333, 0.1667, 0.531], ["Ga", 0.0, 0.5, 0.4891], ["Ga", 0.1667, 0.8333, 0.4891], ["Ga", 0.0, 0.0, 0.4891], ["Ga", 0.1667, 0.3333, 0.4891], ["Ga", 0.3333, 0.6667, 0.4891], ["Ga", 0.3333, 0.1667, 0.4891], ["Ga", 0.5, 0.5, 0.4891], ["Ga", 0.6667, 0.8333, 0.4891], ["Ga", 0.5, 0.0, 0.4891], ["Ga", 0.6667, 0.3333, 0.4891], ["Ga", 0.8333, 0.6667, 0.4891], ["Ga", 0.8333, 0.1667, 0.4891], ["N", 0.1667, 0.6667, 0.4754], ["N", 0.3333, 1.0, 0.4754], ["N", 0.1667, 0.1667, 0.4754], ["N", 0.3333, 0.5, 0.4754], ["N", 0.5, 0.8333, 0.4754], ["N", 0.5, 0.3333, 0.4754], ["N", 0.6667, 0.6667, 0.4754], ["N", 0.8333, 1.0, 0.4754], ["N", 0.6667, 0.1667, 0.4754], ["N", 0.8333, 0.5, 0.4754], ["N", 0.0, 0.8333, 0.4754], ["N", 1.0, 0.3333, 0.4754], ["Ga", 0.1667, 0.6667, 0.4336], ["Ga", 0.3333, 1.0, 0.4336], ["Ga", 0.1667, 0.1667, 0.4336], ["Ga", 0.3333, 0.5, 0.4336], ["Ga", 0.5, 0.8333, 0.4336], ["Ga", 0.5, 0.3333, 0.4336], ["Ga", 0.6667, 0.6667, 0.4336], ["Ga", 0.8333, 1.0, 0.4336], ["Ga", 0.6667, 0.1667, 0.4336], ["Ga", 0.8333, 0.5, 0.4336], ["Ga", 0.0, 0.8333, 0.4336], ["Ga", 1.0, 0.3333, 0.4336], ["N", 0.0, 0.5, 0.4199], ["N", 0.1667, 0.8333, 0.4199], ["N", 0.0, 0.0, 0.4199], ["N", 0.1667, 0.3333, 0.4199], ["N", 0.3333, 0.6667, 0.4199], ["N", 0.3333, 0.1667, 0.4199], ["N", 0.5, 0.5, 0.4199], ["N", 0.6667, 0.8333, 0.4199], ["N", 0.5, 0.0, 0.4199], ["N", 0.6667, 0.3333, 0.4199], ["N", 0.8333, 0.6667, 0.4199], ["N", 0.8333, 0.1667, 0.4199], ["Ga", 0.0, 0.5, 0.378], ["Ga", 0.1667, 0.8333, 0.378], ["Ga", 0.0, 0.0, 0.378], ["Ga", 0.1667, 0.3333, 0.378], ["Ga", 0.3333, 0.6667, 0.378], ["Ga", 0.3333, 0.1667, 0.378], ["Ga", 0.5, 0.5, 0.378], ["Ga", 0.6667, 0.8333, 0.378], ["Ga", 0.5, 0.0, 0.378], ["Ga", 0.6667, 0.3333, 0.378], ["Ga", 0.8333, 0.6667, 0.378], ["Ga", 0.8333, 0.1667, 0.378], ["N", 0.1667, 0.6667, 0.3643], ["N", 0.3333, 1.0, 0.3643], ["N", 0.1667, 0.1667, 0.3643], ["N", 0.3333, 0.5, 0.3643], ["N", 0.5, 0.8333, 0.3643], ["N", 0.5, 0.3333, 0.3643], ["N", 0.6667, 0.6667, 0.3643], ["N", 0.8333, 1.0, 0.3643], ["N", 0.6667, 0.1667, 0.3643], ["N", 0.8333, 0.5, 0.3643], ["N", 0.0, 0.8333, 0.3643], ["N", 1.0, 0.3333, 0.3643], ["H", 0.3333, 1.0, 0.3425], ["H", 0.1667, 0.1667, 0.3425], ["H", 0.3333, 0.5, 0.3425], ["H", 0.5, 0.8333, 0.3425], ["H", 0.6667, 0.6667, 0.3425], ["H", 0.6667, 0.1667, 0.3425], ["H", 0.8333, 0.5, 0.3425], ["H", 0.0, 0.8333, 0.3425], ["H", 1.0, 0.3333, 0.3425], ["Ga", 0.0022, 0.5029, 0.0018], ["Ga", 0.1687, 0.8345, 0.9996], ["Ga", 0.0022, 0.0011, 0.0017], ["Ga", 0.1684, 0.3341, 0.0013], ["Ga", 0.3348, 0.6674, 1.0], ["Ga", 0.334, 0.1675, 0.0017], ["Ga", 0.4997, 0.5008, 0.9993], ["Ga", 0.6689, 0.8351, 0.0003], ["Ga", 0.5044, 0.0024, 0.9985], ["Ga", 0.6688, 0.3332, 0.9987], ["Ga", 0.8378, 0.669, 0.0008], ["Ga", 0.834, 0.1646, 0.9997], ["N", 0.169, 0.6675, 0.0143], ["N", 0.3375, 0.0022, 0.0132], ["N", 0.1669, 0.1673, 0.0148], ["N", 0.3348, 0.5014, 0.0142], ["N", 0.5032, 0.8359, 0.0137], ["N", 0.5036, 0.336, 0.0131], ["N", 0.6678, 0.6664, 0.0128], ["N", 0.8342, 0.9999, 0.0143], ["N", 0.6685, 0.1676, 0.0131], ["N", 0.8333, 0.5003, 0.0134], ["N", 0.0037, 0.8346, 0.0145], ["N", 0.9998, 0.3333, 0.0139], ["Ga", 0.1674, 0.667, 0.0557], ["Ga", 0.3343, 0.9999, 0.0552], ["Ga", 0.1666, 0.1667, 0.0562], ["Ga", 0.3338, 0.5006, 0.0557], ["Ga", 0.5005, 0.8341, 0.0553], ["Ga", 0.5012, 0.3343, 0.0552], ["Ga", 0.6666, 0.6666, 0.0552], ["Ga", 0.8332, 0.0001, 0.0558], ["Ga", 0.6666, 0.1666, 0.055], ["Ga", 0.8329, 0.4997, 0.0555], ["Ga", 0.001, 0.8334, 0.0559], ["Ga", 0.9997, 0.3329, 0.0557], ["N", 0.0, 0.5, 0.0693], ["N", 0.1667, 0.8333, 0.0693], ["N", 0.0, 0.0, 0.0693], ["N", 0.1667, 0.3333, 0.0693], ["N", 0.3333, 0.6667, 0.0693], ["N", 0.3333, 0.1667, 0.0693], ["N", 0.5, 0.5, 0.0693], ["N", 0.6667, 0.8333, 0.0693], ["N", 0.5, 0.0, 0.0693], ["N", 0.6667, 0.3333, 0.0693], ["N", 0.8333, 0.6667, 0.0693], ["N", 0.8333, 0.1667, 0.0693], ["Ga", 0.0, 0.5, 0.1111], ["Ga", 0.1667, 0.8333, 0.1111], ["Ga", 0.0, 0.0, 0.1111], ["Ga", 0.1667, 0.3333, 0.1111], ["Ga", 0.3333, 0.6667, 0.1111], ["Ga", 0.3333, 0.1667, 0.1111], ["Ga", 0.5, 0.5, 0.1111], ["Ga", 0.6667, 0.8333, 0.1111], ["Ga", 0.5, 0.0, 0.1111], ["Ga", 0.6667, 0.3333, 0.1111], ["Ga", 0.8333, 0.6667, 0.1111], ["Ga", 0.8333, 0.1667, 0.1111], ["N", 0.1667, 0.6667, 0.1248], ["N", 0.3333, 1.0, 0.1248], ["N", 0.1667, 0.1667, 0.1248], ["N", 0.3333, 0.5, 0.1248], ["N", 0.5, 0.8333, 0.1248], ["N", 0.5, 0.3333, 0.1248], ["N", 0.6667, 0.6667, 0.1248], ["N", 0.8333, 1.0, 0.1248], ["N", 0.6667, 0.1667, 0.1248], ["N", 0.8333, 0.5, 0.1248], ["N", 0.0, 0.8333, 0.1248], ["N", 1.0, 0.3333, 0.1248], ["Ga", 0.1667, 0.6667, 0.1667], ["Ga", 0.3333, 1.0, 0.1667], ["Ga", 0.1667, 0.1667, 0.1667], ["Ga", 0.3333, 0.5, 0.1667], ["Ga", 0.5, 0.8333, 0.1667], ["Ga", 0.5, 0.3333, 0.1667], ["Ga", 0.6667, 0.6667, 0.1667], ["Ga", 0.8333, 1.0, 0.1667], ["Ga", 0.6667, 0.1667, 0.1667], ["Ga", 0.8333, 0.5, 0.1667], ["Ga", 0.0, 0.8333, 0.1667], ["Ga", 1.0, 0.3333, 0.1667], ["N", 0.0, 0.5, 0.1804], ["N", 0.1667, 0.8333, 0.1804], ["N", 0.0, 0.0, 0.1804], ["N", 0.1667, 0.3333, 0.1804], ["N", 0.3333, 0.6667, 0.1804], ["N", 0.3333, 0.1667, 0.1804], ["N", 0.5, 0.5, 0.1804], ["N", 0.6667, 0.8333, 0.1804], ["N", 0.5, 0.0, 0.1804], ["N", 0.6667, 0.3333, 0.1804], ["N", 0.8333, 0.6667, 0.1804], ["N", 0.8333, 0.1667, 0.1804], ["Ga", 0.0, 0.5, 0.2223], ["Ga", 0.1667, 0.8333, 0.2223], ["Ga", 0.0, 0.0, 0.2223], ["Ga", 0.1667, 0.3333, 0.2223], ["Ga", 0.3333, 0.6667, 0.2223], ["Ga", 0.3333, 0.1667, 0.2223], ["Ga", 0.5, 0.5, 0.2223], ["Ga", 0.6667, 0.8333, 0.2223], ["Ga", 0.5, 0.0, 0.2223], ["Ga", 0.6667, 0.3333, 0.2223], ["Ga", 0.8333, 0.6667, 0.2223], ["Ga", 0.8333, 0.1667, 0.2223], ["N", 0.1667, 0.6667, 0.2359], ["N", 0.3333, 1.0, 0.2359], ["N", 0.1667, 0.1667, 0.2359], ["N", 0.3333, 0.5, 0.2359], ["N", 0.5, 0.8333, 0.2359], ["N", 0.5, 0.3333, 0.2359], ["N", 0.6667, 0.6667, 0.2359], ["N", 0.8333, 1.0, 0.2359], ["N", 0.6667, 0.1667, 0.2359], ["N", 0.8333, 0.5, 0.2359], ["N", 0.0, 0.8333, 0.2359], ["N", 1.0, 0.3333, 0.2359], ["H", 0.3333, 1.0, 0.2578], ["H", 0.1667, 0.1667, 0.2578], ["H", 0.3333, 0.5, 0.2578], ["H", 0.5, 0.8333, 0.2578], ["H", 0.6667, 0.6667, 0.2578], ["H", 0.6667, 0.1667, 0.2578], ["H", 0.8333, 0.5, 0.2578], ["H", 0.0, 0.8333, 0.2578], ["H", 1.0, 0.3333, 0.2578], ["N", 0.1739, 0.8436, 0.6406], ["O", 0.3605, 0.5831, 0.8533], ["O", 0.835, 0.1453, 0.7968], ["N", 0.8161, 0.5874, 0.7825], ["O", 0.8338, 0.9798, 0.913], ["O", 0.0374, 0.4352, 0.8012], ["Nb", 0.3386, 0.0084, 0.6623], ["N", 0.0543, 0.4014, 0.9067], ["N", 0.5262, 0.8481, 0.9153], ["N", 0.1667, 0.3381, 0.9599], ["Nb", 0.7089, 0.3436, 0.8435], ["N", 0.1075, 0.1967, 0.804], ["Nb", 0.8652, 0.8388, 0.9389], ["O", 0.1823, 0.6712, 0.858], ["N", 0.1097, 0.6653, 0.7515], ["Nb", 0.9643, 0.5381, 0.7758], ["Nb", 0.5968, 0.3254, 0.705], ["O", 0.3094, 0.1512, 0.6402], ["Nb", 0.1965, 0.5884, 0.8221], ["Nb", 0.2328, 0.8163, 0.7814], ["Nb", 0.7042, 0.0266, 0.9309], ["O", 0.278, 0.2132, 0.7501], ["O", 0.4882, 0.3241, 0.918], ["N", 0.2358, 0.5632, 0.6985], ["O", 0.1107, 0.9666, 0.8563], ["N", 0.0097, 0.1396, 0.6919], ["N", 0.987, 0.5142, 0.6423], ["N", 0.2576, 0.4575, 0.7456], ["O", 0.8254, 0.2641, 0.8447], ["Nb", 0.4315, 0.6203, 0.7303], ["O", 0.6845, 0.8375, 0.9597], ["O", 0.0008, 0.4963, 0.9612], ["O", 0.0506, 0.6971, 0.695], ["N", 0.0842, 0.6819, 0.8063], ["O", 0.6006, 0.3611, 0.7441], ["O", 0.6522, 0.4919, 0.6862], ["Nb", 0.34, 0.8338, 0.9402], ["Nb", 0.8131, 0.1675, 0.7587], ["Nb", 0.3845, 0.2071, 0.8828], ["O", 0.8532, 0.195, 0.6393], ["O", 0.2435, 0.2343, 0.9053], ["O", 0.2222, 0.9752, 0.8004], ["Nb", 0.8469, 0.3317, 0.6601], ["O", 0.5179, 0.9988, 0.958], ["Nb", 0.9741, 0.2403, 0.8296], ["N", 0.3695, 0.6984, 0.96], ["O", 0.6811, 0.6878, 0.9169], ["O", 0.6797, 0.8078, 0.64], ["Nb", 0.8124, 0.6758, 0.8196], ["Nb", 0.1153, 0.3458, 0.7125], ["O", 0.3118, 0.6333, 0.6386], ["Nb", 0.2282, 0.7133, 0.7149], ["O", 0.0235, 0.2358, 0.7464], ["Nb", 0.0124, 0.6901, 0.657], ["O", 0.3253, 0.023, 0.8908], ["O", 0.7104, 0.1748, 0.9112], ["Nb", 0.5074, 0.6892, 0.9323], ["Mg", 0.9433, 0.9562, 0.8786], ["O", 0.4791, 0.0258, 0.6386], ["N", 0.5701, 0.6024, 0.7531], ["Nb", 0.9087, 0.9714, 0.7142], ["Nb", 0.7364, 0.6117, 0.8834], ["O", 0.8634, 0.6909, 0.961], ["Nb", 0.3213, 0.3272, 0.9403], ["Nb", 0.2074, 0.5445, 0.8868], ["Nb", 0.4315, 0.4774, 0.8336], ["O", 0.9861, 0.9806, 0.9623], ["Nb", 0.6679, 0.3287, 0.9191], ["N", 0.8149, 0.5484, 0.8488], ["O", 0.8109, 0.7738, 0.8598], ["O", 0.5554, 0.5169, 0.8698], ["O", 0.2637, 0.3396, 0.6889], ["N", 0.2886, 0.9448, 0.7451], ["O", 0.6323, 0.1059, 0.7499], ["O", 0.8711, 0.3644, 0.7557], ["N", 0.8057, 0.509, 0.9097], ["O", 0.8116, 0.8104, 0.6925], ["O", 0.342, 0.8781, 0.69], ["Mg", 0.1735, 0.8383, 0.8775], ["O", 0.1894, 0.332, 0.6388], ["O", 0.9571, 0.0981, 0.8515], ["O", 0.9331, 0.8762, 0.8073], ["O", 0.2, 0.7037, 0.9092], ["O", 0.3479, 0.2835, 0.848], ["O", 0.299, 0.4914, 0.8051], ["O", 0.9785, 0.3639, 0.6934], ["O", 0.7863, 0.9951, 0.7371], ["O", 0.6722, 0.3293, 0.9591], ["O", 0.0117, 0.0312, 0.6367], ["O", 0.8418, 0.6776, 0.6411], ["Nb", 0.605, 0.4856, 0.7745], ["O", 0.342, 0.7575, 0.8011], ["Nb", 0.2475, 0.0642, 0.7261], ["Nb", 0.3453, 0.5187, 0.6623], ["N", 0.4986, 0.5225, 0.6413], ["O", 0.9684, 0.8174, 0.9086], ["O", 0.7229, 0.2697, 0.6943], ["O", 0.0434, 0.9608, 0.736], ["N", 0.5813, 0.267, 0.8751], ["Nb", 0.6579, 0.6675, 0.6658], ["Mg", 0.4786, 0.9871, 0.7256], ["Mg", 0.0009, 0.6506, 0.9364], ["O", 0.6992, 0.3325, 0.6398], ["O", 0.3506, 0.5384, 0.9107], ["O", 0.6292, 0.3243, 0.8094], ["N", 0.6165, 0.5953, 0.8149], ["N", 0.1916, 0.8239, 0.9601], ["N", 0.8422, 0.163, 0.9587], ["Nb", 0.0078, 0.3404, 0.9445], ["O", 0.3194, 0.1926, 0.9629], ["N", 0.5053, 0.6409, 0.6898], ["O", 0.1698, 0.0189, 0.6847], ["O", 0.1109, 0.4113, 0.8507], ["Nb", 0.2395, 0.3275, 0.7757], ["Nb", 0.1017, 0.023, 0.8187], ["Nb", 0.1371, 0.156, 0.6619], ["N", 0.4048, 0.7741, 0.737], ["N", 0.4259, 0.1497, 0.6991], ["O", 0.4738, 0.5002, 0.9593], ["O", 0.4159, 0.3657, 0.7936]]}, "structure_after_r2scan": {"lattice_angstrom": [[9.567, 5.524, 0.0], [-9.567, 5.524, 0.0], [0.0, 0.0, 46.743]], "sites_fractional": [["Ga", 0.0002, 0.5027, 0.6008], ["Ga", 0.1687, 0.8362, 0.6002], ["Ga", 0.9987, 0.9995, 0.5975], ["Ga", 0.168, 0.3336, 0.5991], ["Ga", 0.3303, 0.6639, 0.6001], ["Ga", 0.3311, 0.1661, 0.6003], ["Ga", 0.4986, 0.5008, 0.6014], ["Ga", 0.6663, 0.8304, 0.6019], ["Ga", 0.4991, 0.0025, 0.6002], ["Ga", 0.6678, 0.3338, 0.6008], ["Ga", 0.8304, 0.6665, 0.6001], ["Ga", 0.8341, 0.1672, 0.5992], ["N", 0.1664, 0.6678, 0.5864], ["N", 0.3331, 0.0015, 0.5859], ["N", 0.1672, 0.1671, 0.5853], ["N", 0.3339, 0.5, 0.5857], ["N", 0.4998, 0.8338, 0.5883], ["N", 0.4998, 0.3332, 0.5879], ["N", 0.6654, 0.6656, 0.5865], ["N", 0.8294, 0.9983, 0.5866], ["N", 0.6665, 0.1663, 0.5865], ["N", 0.8325, 0.5012, 0.5864], ["N", 0.9987, 0.8319, 0.5863], ["N", 0.0015, 0.3361, 0.5866], ["Ga", 0.1665, 0.6666, 0.5449], ["Ga", 0.3331, 0.0002, 0.5446], ["Ga", 0.1675, 0.1673, 0.5442], ["Ga", 0.3338, 0.5001, 0.5446], ["Ga", 0.5002, 0.8334, 0.5456], ["Ga", 0.5001, 0.3337, 0.5455], ["Ga", 0.6665, 0.6664, 0.545], ["Ga", 0.832, 0.9994, 0.5447], ["Ga", 0.6664, 0.1668, 0.5448], ["Ga", 0.8333, 0.5003, 0.5449], ["Ga", 0.9998, 0.8324, 0.5446], ["Ga", 0.0006, 0.3344, 0.5448], ["N", 0.0, 0.5, 0.531], ["N", 0.1667, 0.8333, 0.531], ["N", 0.0, 0.0, 0.531], ["N", 0.1667, 0.3333, 0.531], ["N", 0.3333, 0.6667, 0.531], ["N", 0.3333, 0.1667, 0.531], ["N", 0.5, 0.5, 0.531], ["N", 0.6667, 0.8333, 0.531], ["N", 0.5, 0.0, 0.531], ["N", 0.6667, 0.3333, 0.531], ["N", 0.8333, 0.6667, 0.531], ["N", 0.8333, 0.1667, 0.531], ["Ga", 0.0, 0.5, 0.4891], ["Ga", 0.1667, 0.8333, 0.4891], ["Ga", 0.0, 0.0, 0.4891], ["Ga", 0.1667, 0.3333, 0.4891], ["Ga", 0.3333, 0.6667, 0.4891], ["Ga", 0.3333, 0.1667, 0.4891], ["Ga", 0.5, 0.5, 0.4891], ["Ga", 0.6667, 0.8333, 0.4891], ["Ga", 0.5, 0.0, 0.4891], ["Ga", 0.6667, 0.3333, 0.4891], ["Ga", 0.8333, 0.6667, 0.4891], ["Ga", 0.8333, 0.1667, 0.4891], ["N", 0.1667, 0.6667, 0.4754], ["N", 0.3333, 1.0, 0.4754], ["N", 0.1667, 0.1667, 0.4754], ["N", 0.3333, 0.5, 0.4754], ["N", 0.5, 0.8333, 0.4754], ["N", 0.5, 0.3333, 0.4754], ["N", 0.6667, 0.6667, 0.4754], ["N", 0.8333, 1.0, 0.4754], ["N", 0.6667, 0.1667, 0.4754], ["N", 0.8333, 0.5, 0.4754], ["N", 0.0, 0.8333, 0.4754], ["N", 1.0, 0.3333, 0.4754], ["Ga", 0.1667, 0.6667, 0.4336], ["Ga", 0.3333, 1.0, 0.4336], ["Ga", 0.1667, 0.1667, 0.4336], ["Ga", 0.3333, 0.5, 0.4336], ["Ga", 0.5, 0.8333, 0.4336], ["Ga", 0.5, 0.3333, 0.4336], ["Ga", 0.6667, 0.6667, 0.4336], ["Ga", 0.8333, 1.0, 0.4336], ["Ga", 0.6667, 0.1667, 0.4336], ["Ga", 0.8333, 0.5, 0.4336], ["Ga", 0.0, 0.8333, 0.4336], ["Ga", 1.0, 0.3333, 0.4336], ["N", 0.0, 0.5, 0.4199], ["N", 0.1667, 0.8333, 0.4199], ["N", 0.0, 0.0, 0.4199], ["N", 0.1667, 0.3333, 0.4199], ["N", 0.3333, 0.6667, 0.4199], ["N", 0.3333, 0.1667, 0.4199], ["N", 0.5, 0.5, 0.4199], ["N", 0.6667, 0.8333, 0.4199], ["N", 0.5, 0.0, 0.4199], ["N", 0.6667, 0.3333, 0.4199], ["N", 0.8333, 0.6667, 0.4199], ["N", 0.8333, 0.1667, 0.4199], ["Ga", 0.0, 0.5, 0.378], ["Ga", 0.1667, 0.8333, 0.378], ["Ga", 0.0, 0.0, 0.378], ["Ga", 0.1667, 0.3333, 0.378], ["Ga", 0.3333, 0.6667, 0.378], ["Ga", 0.3333, 0.1667, 0.378], ["Ga", 0.5, 0.5, 0.378], ["Ga", 0.6667, 0.8333, 0.378], ["Ga", 0.5, 0.0, 0.378], ["Ga", 0.6667, 0.3333, 0.378], ["Ga", 0.8333, 0.6667, 0.378], ["Ga", 0.8333, 0.1667, 0.378], ["N", 0.1667, 0.6667, 0.3643], ["N", 0.3333, 1.0, 0.3643], ["N", 0.1667, 0.1667, 0.3643], ["N", 0.3333, 0.5, 0.3643], ["N", 0.5, 0.8333, 0.3643], ["N", 0.5, 0.3333, 0.3643], ["N", 0.6667, 0.6667, 0.3643], ["N", 0.8333, 1.0, 0.3643], ["N", 0.6667, 0.1667, 0.3643], ["N", 0.8333, 0.5, 0.3643], ["N", 0.0, 0.8333, 0.3643], ["N", 1.0, 0.3333, 0.3643], ["H", 0.3333, 1.0, 0.3425], ["H", 0.1667, 0.1667, 0.3425], ["H", 0.3333, 0.5, 0.3425], ["H", 0.5, 0.8333, 0.3425], ["H", 0.6667, 0.6667, 0.3425], ["H", 0.6667, 0.1667, 0.3425], ["H", 0.8333, 0.5, 0.3425], ["H", 0.0, 0.8333, 0.3425], ["H", 1.0, 0.3333, 0.3425], ["Ga", 0.0008, 0.5016, 0.0016], ["Ga", 0.1685, 0.8334, 0.9991], ["Ga", 0.0005, 0.9995, 0.0014], ["Ga", 0.1666, 0.3331, 0.0013], ["Ga", 0.3347, 0.6664, 0.9998], ["Ga", 0.3328, 0.1674, 0.0017], ["Ga", 0.4983, 0.5, 0.9992], ["Ga", 0.6677, 0.8343, 0.9999], ["Ga", 0.5037, 0.0015, 0.9985], ["Ga", 0.667, 0.332, 0.9987], ["Ga", 0.8364, 0.6683, 0.0006], ["Ga", 0.8323, 0.1629, 0.9996], ["N", 0.1683, 0.6662, 0.0141], ["N", 0.3369, 0.0018, 0.013], ["N", 0.1651, 0.166, 0.0147], ["N", 0.3338, 0.5, 0.0142], ["N", 0.5027, 0.8355, 0.0137], ["N", 0.5025, 0.3356, 0.0132], ["N", 0.6667, 0.6659, 0.0128], ["N", 0.8332, 0.9985, 0.0143], ["N", 0.6675, 0.1669, 0.0132], ["N", 0.8322, 0.4996, 0.0133], ["N", 0.0033, 0.8337, 0.0143], ["N", 0.9983, 0.3324, 0.0139], ["Ga", 0.1674, 0.6669, 0.0555], ["Ga", 0.3342, 0.9998, 0.0551], ["Ga", 0.1662, 0.1666, 0.0561], ["Ga", 0.3336, 0.5005, 0.0556], ["Ga", 0.5005, 0.8341, 0.0552], ["Ga", 0.501, 0.3343, 0.0552], ["Ga", 0.6664, 0.6666, 0.0551], ["Ga", 0.833, 0.9999, 0.0557], ["Ga", 0.6664, 0.1664, 0.055], ["Ga", 0.8327, 0.4996, 0.0554], ["Ga", 0.0009, 0.8334, 0.0557], ["Ga", 0.9995, 0.3329, 0.0556], ["N", 0.0, 0.5, 0.0693], ["N", 0.1667, 0.8333, 0.0693], ["N", 0.0, 0.0, 0.0693], ["N", 0.1667, 0.3333, 0.0693], ["N", 0.3333, 0.6667, 0.0693], ["N", 0.3333, 0.1667, 0.0693], ["N", 0.5, 0.5, 0.0693], ["N", 0.6667, 0.8333, 0.0693], ["N", 0.5, 0.0, 0.0693], ["N", 0.6667, 0.3333, 0.0693], ["N", 0.8333, 0.6667, 0.0693], ["N", 0.8333, 0.1667, 0.0693], ["Ga", 0.0, 0.5, 0.1111], ["Ga", 0.1667, 0.8333, 0.1111], ["Ga", 0.0, 0.0, 0.1111], ["Ga", 0.1667, 0.3333, 0.1111], ["Ga", 0.3333, 0.6667, 0.1111], ["Ga", 0.3333, 0.1667, 0.1111], ["Ga", 0.5, 0.5, 0.1111], ["Ga", 0.6667, 0.8333, 0.1111], ["Ga", 0.5, 0.0, 0.1111], ["Ga", 0.6667, 0.3333, 0.1111], ["Ga", 0.8333, 0.6667, 0.1111], ["Ga", 0.8333, 0.1667, 0.1111], ["N", 0.1667, 0.6667, 0.1248], ["N", 0.3333, 1.0, 0.1248], ["N", 0.1667, 0.1667, 0.1248], ["N", 0.3333, 0.5, 0.1248], ["N", 0.5, 0.8333, 0.1248], ["N", 0.5, 0.3333, 0.1248], ["N", 0.6667, 0.6667, 0.1248], ["N", 0.8333, 1.0, 0.1248], ["N", 0.6667, 0.1667, 0.1248], ["N", 0.8333, 0.5, 0.1248], ["N", 0.0, 0.8333, 0.1248], ["N", 1.0, 0.3333, 0.1248], ["Ga", 0.1667, 0.6667, 0.1667], ["Ga", 0.3333, 1.0, 0.1667], ["Ga", 0.1667, 0.1667, 0.1667], ["Ga", 0.3333, 0.5, 0.1667], ["Ga", 0.5, 0.8333, 0.1667], ["Ga", 0.5, 0.3333, 0.1667], ["Ga", 0.6667, 0.6667, 0.1667], ["Ga", 0.8333, 1.0, 0.1667], ["Ga", 0.6667, 0.1667, 0.1667], ["Ga", 0.8333, 0.5, 0.1667], ["Ga", 0.0, 0.8333, 0.1667], ["Ga", 1.0, 0.3333, 0.1667], ["N", 0.0, 0.5, 0.1804], ["N", 0.1667, 0.8333, 0.1804], ["N", 0.0, 0.0, 0.1804], ["N", 0.1667, 0.3333, 0.1804], ["N", 0.3333, 0.6667, 0.1804], ["N", 0.3333, 0.1667, 0.1804], ["N", 0.5, 0.5, 0.1804], ["N", 0.6667, 0.8333, 0.1804], ["N", 0.5, 0.0, 0.1804], ["N", 0.6667, 0.3333, 0.1804], ["N", 0.8333, 0.6667, 0.1804], ["N", 0.8333, 0.1667, 0.1804], ["Ga", 0.0, 0.5, 0.2223], ["Ga", 0.1667, 0.8333, 0.2223], ["Ga", 0.0, 0.0, 0.2223], ["Ga", 0.1667, 0.3333, 0.2223], ["Ga", 0.3333, 0.6667, 0.2223], ["Ga", 0.3333, 0.1667, 0.2223], ["Ga", 0.5, 0.5, 0.2223], ["Ga", 0.6667, 0.8333, 0.2223], ["Ga", 0.5, 0.0, 0.2223], ["Ga", 0.6667, 0.3333, 0.2223], ["Ga", 0.8333, 0.6667, 0.2223], ["Ga", 0.8333, 0.1667, 0.2223], ["N", 0.1667, 0.6667, 0.2359], ["N", 0.3333, 1.0, 0.2359], ["N", 0.1667, 0.1667, 0.2359], ["N", 0.3333, 0.5, 0.2359], ["N", 0.5, 0.8333, 0.2359], ["N", 0.5, 0.3333, 0.2359], ["N", 0.6667, 0.6667, 0.2359], ["N", 0.8333, 1.0, 0.2359], ["N", 0.6667, 0.1667, 0.2359], ["N", 0.8333, 0.5, 0.2359], ["N", 0.0, 0.8333, 0.2359], ["N", 1.0, 0.3333, 0.2359], ["H", 0.3333, 1.0, 0.2578], ["H", 0.1667, 0.1667, 0.2578], ["H", 0.3333, 0.5, 0.2578], ["H", 0.5, 0.8333, 0.2578], ["H", 0.6667, 0.6667, 0.2578], ["H", 0.6667, 0.1667, 0.2578], ["H", 0.8333, 0.5, 0.2578], ["H", 0.0, 0.8333, 0.2578], ["H", 1.0, 0.3333, 0.2578], ["N", 0.1689, 0.8384, 0.6412], ["O", 0.3498, 0.5835, 0.8539], ["O", 0.8252, 0.1389, 0.7971], ["N", 0.8016, 0.5778, 0.782], ["O", 0.8291, 0.9745, 0.9125], ["O", 0.0263, 0.4283, 0.8022], ["Nb", 0.3393, 0.0087, 0.6635], ["N", 0.048, 0.3933, 0.9064], ["N", 0.5225, 0.8423, 0.9148], ["N", 0.1617, 0.3371, 0.9602], ["Nb", 0.7011, 0.3319, 0.8436], ["N", 0.1012, 0.1935, 0.802], ["Nb", 0.8617, 0.835, 0.9382], ["O", 0.1597, 0.6573, 0.8581], ["N", 0.0957, 0.6577, 0.7518], ["Nb", 0.9511, 0.5293, 0.7758], ["Nb", 0.5948, 0.3213, 0.7053], ["O", 0.3078, 0.1449, 0.6402], ["Nb", 0.1848, 0.5825, 0.8226], ["Nb", 0.2153, 0.81, 0.7823], ["Nb", 0.6971, 0.0197, 0.9307], ["O", 0.2823, 0.2113, 0.7507], ["O", 0.4823, 0.3223, 0.9179], ["N", 0.2304, 0.5571, 0.6997], ["O", 0.1004, 0.959, 0.8563], ["N", 0.9964, 0.1308, 0.6898], ["N", 0.9831, 0.5122, 0.6418], ["N", 0.2289, 0.4372, 0.746], ["O", 0.8206, 0.2556, 0.8462], ["Nb", 0.4074, 0.6017, 0.7296], ["O", 0.681, 0.8352, 0.9595], ["O", 0.9951, 0.4917, 0.9611], ["O", 0.0402, 0.6885, 0.6954], ["N", 0.0674, 0.6735, 0.8067], ["O", 0.6035, 0.3512, 0.7446], ["O", 0.651, 0.489, 0.687], ["Nb", 0.3364, 0.8285, 0.94], ["Nb", 0.799, 0.1552, 0.7587], ["Nb", 0.374, 0.2012, 0.8835], ["O", 0.8492, 0.1925, 0.6388], ["O", 0.2349, 0.2292, 0.9061], ["O", 0.2055, 0.9689, 0.8003], ["Nb", 0.8416, 0.3289, 0.6593], ["O", 0.5148, 0.9939, 0.9581], ["Nb", 0.9664, 0.2358, 0.8286], ["N", 0.3668, 0.6948, 0.96], ["O", 0.6784, 0.6839, 0.9169], ["O", 0.6715, 0.8016, 0.6406], ["Nb", 0.7989, 0.6667, 0.8185], ["Nb", 0.0991, 0.3335, 0.7117], ["O", 0.3079, 0.6247, 0.6387], ["Nb", 0.2155, 0.7067, 0.7153], ["O", 0.9895, 0.2043, 0.7423], ["Nb", 0.0068, 0.6868, 0.6572], ["O", 0.3157, 0.0178, 0.8914], ["O", 0.7051, 0.1698, 0.9116], ["Nb", 0.5031, 0.6817, 0.9317], ["Mg", 0.9333, 0.9494, 0.8778], ["O", 0.4754, 0.0199, 0.6393], ["N", 0.5278, 0.5573, 0.7541], ["Nb", 0.8971, 0.9713, 0.7151], ["Nb", 0.7256, 0.5983, 0.8825], ["O", 0.8576, 0.6873, 0.961], ["Nb", 0.3158, 0.3261, 0.9404], ["Nb", 0.1986, 0.5378, 0.8866], ["Nb", 0.4214, 0.473, 0.8349], ["O", 0.9806, 0.9759, 0.9622], ["Nb", 0.6606, 0.3235, 0.9193], ["N", 0.8004, 0.5374, 0.8479], ["O", 0.803, 0.7646, 0.8608], ["O", 0.5414, 0.5122, 0.8705], ["O", 0.2534, 0.3315, 0.6893], ["N", 0.2755, 0.9321, 0.7449], ["O", 0.619, 0.0983, 0.7503], ["O", 0.8657, 0.355, 0.7561], ["N", 0.7994, 0.5027, 0.9099], ["O", 0.807, 0.809, 0.6931], ["O", 0.334, 0.8702, 0.6906], ["Mg", 0.1561, 0.8333, 0.8791], ["O", 0.1869, 0.3261, 0.6386], ["O", 0.9561, 0.0883, 0.8486], ["O", 0.9173, 0.8685, 0.8074], ["O", 0.196, 0.699, 0.9091], ["O", 0.3344, 0.2792, 0.8498], ["O", 0.2941, 0.4885, 0.8055], ["O", 0.9718, 0.3647, 0.6927], ["O", 0.7596, 0.9758, 0.7368], ["O", 0.6657, 0.323, 0.9593], ["O", 0.0102, 0.0233, 0.6363], ["O", 0.8366, 0.6736, 0.641], ["Nb", 0.5881, 0.4608, 0.7757], ["O", 0.3268, 0.7527, 0.8017], ["Nb", 0.2392, 0.0578, 0.7266], ["Nb", 0.3416, 0.5101, 0.6622], ["N", 0.495, 0.5144, 0.6419], ["O", 0.9713, 0.8155, 0.9091], ["O", 0.7173, 0.2639, 0.6936], ["O", 0.0377, 0.9631, 0.7359], ["N", 0.573, 0.2638, 0.8751], ["Nb", 0.6536, 0.6648, 0.6669], ["Mg", 0.4676, 0.9725, 0.7265], ["Mg", 0.9964, 0.6477, 0.9364], ["O", 0.693, 0.33, 0.6396], ["O", 0.3459, 0.5323, 0.9109], ["O", 0.6236, 0.3072, 0.8092], ["N", 0.6047, 0.5888, 0.8159], ["N", 0.1883, 0.8201, 0.9598], ["N", 0.8368, 0.1587, 0.9589], ["Nb", 0.0006, 0.3352, 0.9445], ["O", 0.3158, 0.1935, 0.9632], ["N", 0.4991, 0.6333, 0.6905], ["O", 0.1664, 0.0154, 0.685], ["O", 0.1059, 0.4022, 0.8504], ["Nb", 0.2441, 0.3267, 0.7765], ["Nb", 0.0849, 0.0169, 0.819], ["Nb", 0.1315, 0.1487, 0.6619], ["N", 0.3923, 0.7589, 0.7376], ["N", 0.4211, 0.143, 0.6994], ["O", 0.4708, 0.4989, 0.9593], ["O", 0.4101, 0.3511, 0.7978]]}, "definitions": "The barrier for holes is the channel's valence edge less the insulator's, and that for electrons is the insulator's conduction edge less the channel's. By our own rule, the glass's valence edge passes over one filled level for every 20 anions, which in oxides usually puts it 0.2 to 0.7 eV under the highest, and with nitrogen can put it further. Its conduction edge passes over up to as many empty levels that are spread over fewer than ten atoms.", "run_times": ["r²SCAN and HSE06 on the channel's crystal (4 atoms): 11 s on 16 vCPUs (Intel Xeon).", "melt, quench and vibrations of the glass with PET-MAD, 6 runs (104 atoms): 1,866 to 2,511 s each on 4 vCPUs (AMD EPYC).", "r²SCAN relaxation of the glass in the DFT code, 6 runs (104 atoms): 157 to 691 s each on 16 vCPUs (AMD EPYC, Intel Xeon).", "levels of the glass in the DFT code, once with HSE06 and twice with dielectric-dependent PBE0, 6 runs (104 atoms): 271 to 419 s each on 16 vCPUs (AMD EPYC, Intel Xeon).", "melt and quench of the insulator on the channel with PET-MAD, 10 runs (288 atoms): 889 to 1,727 s each on 16 vCPUs (AMD EPYC, Intel Xeon).", "r²SCAN relaxation of the stack in the DFT code, 10 runs (378 atoms): 453 to 1,367 s each on 16 vCPUs (AMD EPYC, Intel Xeon)."]}